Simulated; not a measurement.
{"formula": "Hf6CoBi2", "space_group": "P-62m", "property": "electric field gradients and quadrupole couplings", "method": {"name": "r²SCAN", "program": "dft", "known_error": "In our tests on 74 crystals, 83 quadrupole couplings of various elements lay typically 10% from the measured ones, and within 25% four times in five, though small ones can be far off."}, "notes": ["The gradients are for atoms at rest. Vzz is the tensor's principal value of largest size. A coupling is the size of eQVzz/h, for the isotope's tabulated quadrupole moment Q (Stone, IAEA, INDC(NDS)-0833, 2021, and for Bi arXiv:2503.19488). A site's number counts its element's sites in the structure's order. The gradients are calculated with harder PAW data than usual, which can change the gradients at elements other than Bi by about a tenth.", "Spin–orbit coupling is left out, which can move the gradients at and beside Hf and Bi. In our tests it moved some heavy elements' by next to nothing, and Bi's in Bi₂Se₃ by over half."], "caution": "Some of these results are doubtful; see the notes after them.", "structure": {"cell": {"a": 7.805, "c": 3.621}, "sites": [["Hf", "3f", 0.3886, 0, 0], ["Hf", "3g", 0.7661, 0, 0.5], ["Co", "1a", 0, 0, 0], ["Bi", "2d", "1/3", "2/3", 0.5]], "relaxed_in": "r²SCAN", "starting_structure": "a calculated one from the Materials Project"}, "values": {"sites": {"Hf1": {"Vzz_1e21_V_per_m2": 17.2, "asymmetry": 0.57, "isotope": "177Hf", "quadrupole_coupling_size_MHz": 1398, "highest_NQR_line_MHz": 289}, "Hf2": {"Vzz_1e21_V_per_m2": -11.7, "asymmetry": 0.04, "isotope": "177Hf", "quadrupole_coupling_size_MHz": 955, "highest_NQR_line_MHz": 205}, "Co": {"Vzz_1e21_V_per_m2": 6.56, "asymmetry": 0.0, "isotope": "59Co", "quadrupole_coupling_size_MHz": 66.6, "highest_NQR_line_MHz": 14.3}, "Bi": {"Vzz_1e21_V_per_m2": -4.75, "asymmetry": 0.0, "Vzz_axis": "along c", "isotope": "209Bi", "quadrupole_coupling_size_MHz": 48.5, "highest_NQR_line_MHz": 8.08}}}, "ground_state": {"method": "r²SCAN", "program": "dft", "energy_above_hull_meV_per_atom": 0, "magnetic_order": "none"}, "notes_on_the_results": {"notes": ["By Löwdin's projections, Bi's p orbital along the axis of Vzz holds 1.21 electrons, and the two across it 1.23 each on average. These counts move charge from anions to cations, so they compare only between sites with like neighbours, and to about 0.03 electron. In our tests an imbalance of under 0.2 electron followed the gradient poorly.", "At Hf1, Hf2 and Co, a coarser mesh of k-points may change the gradient by up to a quarter, or by 0.04 × 10²¹ V/m² where it is small."]}, "run_times": {"this_property": ["r²SCAN single point with electric field gradients (9 atoms, 2,783 k-points, 800 eV cutoff): 1.8 min on 16 vCPUs (AMD EPYC).", "r²SCAN single point with electric field gradients (9 atoms, 1,152 k-points, 800 eV cutoff): 3.3 min on 4 vCPUs (AMD EPYC).", "r²SCAN single point (9 atoms, 686 k-points): 76 s on 4 vCPUs (AMD EPYC).", "Together these used 47 vCPU-minutes."]}}